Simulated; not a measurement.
{"material": "amorphous Sn₀.₆Nb₀.₄O₂.₂ on monolayer WS₂", "family": "amorphous insulators on monolayer channels", "design": {"channel": "WS2", "host": "Sn", "guest": "Nb", "share": 0.4, "nitrogen": 0}, "what": "one periodic stack of amorphous Sn₀.₆Nb₀.₄O₂.₂ and monolayer WS₂, with two interfaces", "formula": "Nb14Sn21W12H8O81S24", "method": "A stack is periodic, with one perfect trigonal prismatic sheet of 12 formula units between the two faces of a film of the insulator. The film was melted and quenched alone by the learned potential PET-MAD, with every mass set to 25 u, and four hydrogens on each face, which extra anions balance (two H₂O in an oxide). Restraints kept it within 21 Å, the anions apart, and each hydrogen on an anion near its face. That potential, with D3's dispersion, laid the sheet on the film and set the stack's height. Then r²SCAN+rVV10 relaxed its atoms for up to about eight steps at Γ, and r²SCAN at one other k-point lined up the sheet and the film's middle by the potentials at their atoms. The insulator's edges are medians over 6 cells of the glass alone, which PET-MAD quenched and r²SCAN relaxed. They are from PBE0 with 1/ε∞ of exact exchange, in one snapshot of PET-MAD's zero-point and 300 K vibrations. The sheet is cut from the 2H crystal, as r²SCAN+rVV10 relaxes that. Its edges are the free sheet's in HSE06, each moved as spin–orbit coupling moves r²SCAN's. The code is our DFT code, but for the crystal, the spin–orbit shifts and the glass's ε∞, which are VASP's.", "check_against_measurements": {"summary": "This method failed its check, against 20 barriers for holes by photoemission on MoS₂ and WS₂ of one or more layers. A change of insulator was 1.31 eV off (root mean square), where 0.5 was allowed and predicting no change gives 1.28. The values were 1.0 eV off, and the worst, one each of TiO₂ and ZnO, 2.5 eV. Three changes of channel on silica were 0.95 eV off, against 0.57. Six conduction edges by internal photoemission were from 0.4 eV too low to 1.4 eV too high. These figures are from before hydrogen was tethered to the anions in the melt. The channel's gap, which the barrier for electrons subtracts, is unchecked, as are the density, the permittivity and the bonds.", "properties": {}}, "caveats": ["The barriers rest on the dipoles of the film's faces, which the potential and the assumed amount of hydrogen set, and the standard errors leave that out. The potential feels no long-range field, and nothing keeps a film unpolarised. So a stack's barriers are for the film's middle, between faces whose own can differ by 2 eV. An insulator that is grown on a sheet may meet it quite differently, and its screening of the sheet's gap isn't included.", "A stack has a gap if r²SCAN gives it over 0.3 eV at its one k-point. The others are averaged in, and the mean is unsound if they are the majority.", "By our own rule, a cell is partly crystallised if its cations' strongest Bragg peak is over half a perfect crystal's. Glassy ones have 0.15 to 0.4 of it, and some lie between.", "The hybrid's gaps of these glasses can miss those of real films by about 2 eV either way. Silica's is 9.9 eV against a measured 8.9 (Afanas'ev and Stesmans, 2000).", "The quick quench leaves defects in some films, such as molecules of water, or silicon with under four anions."], "this_stack": {"electron_barrier_ev": -0.956, "hole_barrier_ev": 3.191, "r2scan_gap_at_one_k_point_ev": 0.82}, "mean_of_all_stacks": {"electron_barrier_ev": -0.591, "hole_barrier_ev": 2.825, "percent_with_a_gap": 87.5}, "partly_crystallised": false, "strongest_bragg_peak_of_the_cations": 0.324, "closest_pair_across_without_hydrogen": {"atoms": "S–O", "angstrom": 2.89}, "hydrogens_on_no_anion": 0, "oxygens_with_two_or_more_hydrogens": 1, "quench_ps": 14.4, "structure_from_learned_potential": {"lattice_angstrom": [[10.97, 0.0, 0.0], [-5.485, 9.5, 0.0], [0.0, 0.0, 26.187]], "sites_fractional": [["W", 0.1575, 0.6569, 0.0595], ["S", 0.8256, 0.3237, 0.9998], ["S", 0.8242, 0.3236, 0.1192], ["W", 0.3233, 0.9896, 0.0599], ["S", 0.9911, 0.6567, 0.9996], ["S", 0.9904, 0.6564, 0.119], ["W", 0.1579, 0.1577, 0.0595], ["S", 0.8244, 0.8231, 0.9997], ["S", 0.8244, 0.8242, 0.1189], ["W", 0.3246, 0.4901, 0.0596], ["S", 0.9917, 0.1579, 0.9996], ["S", 0.9905, 0.1567, 0.1191], ["W", 0.4896, 0.8219, 0.0585], ["S", 0.1576, 0.4902, 0.0001], ["S", 0.1575, 0.4905, 0.1193], ["W", 0.4913, 0.3251, 0.0596], ["S", 0.1583, 0.991, 1.0], ["S", 0.1575, 0.9913, 0.1194], ["W", 0.6579, 0.6569, 0.0597], ["S", 0.3246, 0.3238, 0.9997], ["S", 0.3247, 0.324, 0.1193], ["W", 0.8254, 0.9903, 0.059], ["S", 0.4912, 0.6558, 0.9995], ["S", 0.4916, 0.6579, 0.1191], ["W", 0.6593, 0.1578, 0.0592], ["S", 0.323, 0.824, 0.9998], ["S", 0.3252, 0.8235, 0.119], ["W", 0.8244, 0.4898, 0.0591], ["S", 0.491, 0.1572, 0.0011], ["S", 0.4921, 0.1575, 0.1186], ["W", 0.9911, 0.8237, 0.0595], ["S", 0.6577, 0.4912, 0.0], ["S", 0.659, 0.4905, 0.1189], ["W", 0.991, 0.3234, 0.0597], ["S", 0.6584, 0.991, 0.9994], ["S", 0.6556, 0.9877, 0.1169], ["Nb", 0.8213, 0.5114, 0.7454], ["Nb", 0.5221, 0.3452, 0.2711], ["O", 0.9966, 0.2485, 0.2829], ["O", 0.4062, 0.3423, 0.5436], ["O", 0.6018, 0.5504, 0.629], ["O", 0.7551, 0.8461, 0.2401], ["O", 0.3795, 0.1961, 0.8022], ["O", 0.5709, 0.9245, 0.6789], ["O", 0.5906, 0.9162, 0.7906], ["O", 0.8241, 0.8102, 0.664], ["O", 0.4852, 0.8374, 0.9004], ["Nb", 0.5748, 0.3109, 0.8519], ["O", 0.3405, 0.6208, 0.5938], ["O", 0.6602, 0.2475, 0.6276], ["Nb", 0.6623, 0.8224, 0.5224], ["O", 0.487, 0.7685, 0.3963], ["O", 0.5014, 0.1744, 0.237], ["O", 0.7881, 0.7282, 0.544], ["Sn", 0.2002, 0.9734, 0.6356], ["O", 0.874, 0.6757, 0.2885], ["O", 0.6291, 0.494, 0.327], ["Nb", 0.4129, 0.7885, 0.6269], ["Sn", 0.8707, 0.3304, 0.6474], ["O", 0.1464, 0.9758, 0.3703], ["O", 0.6407, 0.16, 0.8228], ["Sn", 0.1211, 0.8556, 0.4345], ["O", 0.9293, 0.2513, 0.3962], ["Nb", 0.0565, 0.3402, 0.3444], ["O", 0.1816, 0.2724, 0.3573], ["O", 0.5867, 0.5061, 0.2307], ["Sn", 0.4949, 0.9733, 0.8503], ["O", 0.151, 0.2004, 0.8716], ["O", 0.5816, 0.222, 0.4588], ["O", 0.9387, 0.217, 0.8076], ["Sn", 0.9577, 0.8389, 0.3373], ["O", 0.0767, 0.0732, 0.6732], ["Sn", 0.9907, 0.8917, 0.5411], ["Nb", 0.404, 0.5938, 0.366], ["O", 0.4297, 0.0932, 0.8868], ["Sn", 0.9577, 0.9025, 0.7256], ["O", 0.7276, 0.3674, 0.3806], ["O", 0.8297, 0.0007, 0.7269], ["O", 0.0104, 0.7373, 0.4966], ["O", 0.1658, 0.0541, 0.5733], ["O", 0.2537, 0.3098, 0.7451], ["O", 0.2574, 0.9934, 0.2703], ["O", 0.9871, 0.4644, 0.8882], ["Sn", 0.7559, 0.9477, 0.6518], ["O", 0.4464, 0.051, 0.7285], ["O", 0.8624, 0.694, 0.7487], ["O", 0.3685, 0.1632, 0.6563], ["O", 0.7591, 0.7968, 0.3501], ["O", 0.7502, 0.2426, 0.7173], ["O", 0.3151, 0.8883, 0.4372], ["Sn", 0.7758, 0.2577, 0.4343], ["Sn", 0.6864, 0.9168, 0.3884], ["Sn", 0.2609, 0.0127, 0.7702], ["O", 0.731, 0.3717, 0.2703], ["Nb", 0.8249, 0.4882, 0.3217], ["O", 0.8939, 0.4474, 0.4682], ["Sn", 0.4413, 0.5063, 0.5851], ["O", 0.7353, 0.0333, 0.328], ["O", 0.0972, 0.9966, 0.4769], ["O", 0.6712, 0.5059, 0.4597], ["O", 0.2127, 0.528, 0.3638], ["Sn", 0.5363, 0.3558, 0.4082], ["O", 0.327, 0.7072, 0.6924], ["Nb", 0.8303, 0.5554, 0.4973], ["O", 0.6063, 0.8328, 0.5989], ["Sn", 0.807, 0.6352, 0.6185], ["O", 0.284, 0.373, 0.6334], ["O", 0.4405, 0.2372, 0.3434], ["O", 0.3714, 0.0672, 0.5174], ["O", 0.6654, 0.346, 0.9093], ["Nb", 0.9486, 0.2009, 0.5484], ["O", 0.0734, 0.9891, 0.7878], ["O", 0.475, 0.411, 0.8589], ["O", 0.0145, 0.7965, 0.6061], ["O", 0.8505, 0.1371, 0.6222], ["O", 0.325, 0.8904, 0.6134], ["O", 0.5236, 0.6394, 0.5227], ["Sn", 0.0423, 0.4199, 0.8229], ["O", 0.1204, 0.2361, 0.5207], ["Sn", 0.2915, 0.3252, 0.8217], ["O", 0.736, 0.8685, 0.457], ["O", 0.4545, 0.4852, 0.402], ["O", 0.8686, 0.5176, 0.6688], ["O", 0.6167, 0.3913, 0.7158], ["O", 0.0197, 0.0118, 0.2925], ["O", 0.4777, 0.6324, 0.3006], ["Nb", 0.2762, 0.1854, 0.5092], ["Nb", 0.474, 0.0143, 0.4751], ["Nb", 0.1614, 0.275, 0.684], ["O", 0.0348, 0.3388, 0.6891], ["O", 0.7768, 0.1122, 0.2147], ["Sn", 0.8507, 0.0422, 0.2694], ["O", 0.3218, 0.8757, 0.8021], ["O", 0.9813, 0.4724, 0.3248], ["O", 0.6321, 0.049, 0.4222], ["O", 0.9673, 0.7107, 0.3903], ["Sn", 0.2305, 0.1441, 0.3218], ["O", 0.1506, 0.893, 0.7076], ["O", 0.9808, 0.3672, 0.5818], ["O", 0.3286, 0.2737, 0.2621], ["Sn", 0.4353, 0.8624, 0.7395], ["Sn", 0.7636, 0.1177, 0.7701], ["Nb", 0.5476, 0.2232, 0.6827], ["O", 0.3442, 0.2311, 0.4448], ["O", 0.9813, 0.5087, 0.7691], ["O", 0.8014, 0.4985, 0.5648], ["O", 0.7233, 0.4371, 0.8079], ["O", 0.5407, 0.9147, 0.5142], ["O", 0.8666, 0.9843, 0.5531], ["Sn", 0.6713, 0.6724, 0.2803], ["O", 0.2419, 0.4804, 0.8236], ["O", 0.8273, 0.1843, 0.499], ["H", 0.3567, 0.051, 0.2561], ["H", 0.5861, 0.1673, 0.2362], ["H", 0.7057, 0.0277, 0.1983], ["H", 0.1974, 0.9793, 0.2412], ["H", 0.4754, 0.7549, 0.8833], ["H", 0.8872, 0.4326, 0.8898], ["H", 0.081, 0.1174, 0.8539], ["H", 0.4457, 0.0999, 0.9237]]}, "structure_after_r2scan": {"lattice_angstrom": [[10.97, 0.0, 0.0], [-5.485, 9.5, 0.0], [0.0, 0.0, 26.187]], "sites_fractional": [["W", 0.1428, 0.6384, 0.0601], ["S", 0.8115, 0.3056, 0.0003], ["S", 0.8099, 0.306, 0.1204], ["W", 0.309, 0.9711, 0.0604], ["S", 0.9762, 0.6386, 0.0], ["S", 0.976, 0.6382, 0.12], ["W", 0.1436, 0.1392, 0.0604], ["S", 0.8099, 0.8054, 0.0003], ["S", 0.8104, 0.8055, 0.1203], ["W", 0.3099, 0.472, 0.0603], ["S", 0.9773, 0.1393, 0.0004], ["S", 0.9768, 0.1385, 0.1205], ["W", 0.4751, 0.8043, 0.0595], ["S", 0.1433, 0.4716, 0.0004], ["S", 0.1434, 0.4724, 0.1203], ["W", 0.4765, 0.3068, 0.0604], ["S", 0.1431, 0.9724, 0.0004], ["S", 0.143, 0.9718, 0.1204], ["W", 0.6433, 0.6393, 0.0605], ["S", 0.3097, 0.3056, 0.0002], ["S", 0.3102, 0.3059, 0.1206], ["W", 0.8109, 0.9721, 0.0602], ["S", 0.4763, 0.6381, 0.0001], ["S", 0.4763, 0.6392, 0.1202], ["W", 0.6448, 0.1397, 0.0602], ["S", 0.3084, 0.805, 0.0], ["S", 0.3095, 0.8047, 0.1201], ["W", 0.8097, 0.4718, 0.0599], ["S", 0.4766, 0.1392, 0.0015], ["S", 0.4769, 0.1388, 0.1197], ["W", 0.9763, 0.8051, 0.0602], ["S", 0.6429, 0.4738, 0.0007], ["S", 0.644, 0.4724, 0.1201], ["W", 0.9767, 0.3054, 0.0606], ["S", 0.6443, 0.9726, 0.0004], ["S", 0.6413, 0.9698, 0.1186], ["Nb", 0.8287, 0.5203, 0.7443], ["Nb", 0.522, 0.3439, 0.2718], ["O", 0.9953, 0.2483, 0.2841], ["O", 0.4103, 0.3514, 0.5418], ["O", 0.6091, 0.5577, 0.6283], ["O", 0.7514, 0.8463, 0.2434], ["O", 0.3855, 0.2035, 0.7996], ["O", 0.5772, 0.9297, 0.6788], ["O", 0.5969, 0.9232, 0.79], ["O", 0.8326, 0.8196, 0.6622], ["O", 0.4868, 0.8425, 0.8998], ["Nb", 0.5828, 0.3184, 0.8509], ["O", 0.3487, 0.6278, 0.5936], ["O", 0.6673, 0.2532, 0.6257], ["Nb", 0.6681, 0.8319, 0.5224], ["O", 0.4875, 0.7689, 0.4001], ["O", 0.5005, 0.1709, 0.2398], ["O", 0.7948, 0.7356, 0.544], ["Sn", 0.2081, 0.9799, 0.6343], ["O", 0.8735, 0.6785, 0.2899], ["O", 0.6323, 0.4935, 0.3295], ["Nb", 0.42, 0.7958, 0.6265], ["Sn", 0.8769, 0.3376, 0.6463], ["O", 0.1465, 0.9836, 0.371], ["O", 0.6456, 0.1656, 0.8213], ["Sn", 0.1277, 0.8652, 0.434], ["O", 0.9299, 0.2487, 0.3964], ["Nb", 0.0566, 0.3441, 0.3449], ["O", 0.1917, 0.2855, 0.3557], ["O", 0.5871, 0.509, 0.234], ["Sn", 0.501, 0.9799, 0.8506], ["O", 0.1551, 0.2013, 0.8687], ["O", 0.5872, 0.2286, 0.4595], ["O", 0.9445, 0.2246, 0.8057], ["Sn", 0.9581, 0.8424, 0.338], ["O", 0.0829, 0.0825, 0.6727], ["Sn", 0.9961, 0.8987, 0.5408], ["Nb", 0.4, 0.5928, 0.37], ["O", 0.4401, 0.1041, 0.8856], ["Sn", 0.9649, 0.9106, 0.7242], ["O", 0.7295, 0.3649, 0.3792], ["O", 0.8351, 0.006, 0.7265], ["O", 0.0177, 0.746, 0.4962], ["O", 0.1703, 0.0611, 0.5729], ["O", 0.2608, 0.3195, 0.7442], ["O", 0.2542, 0.9931, 0.2717], ["O", 0.9941, 0.4776, 0.8857], ["Sn", 0.7631, 0.9559, 0.6517], ["O", 0.4509, 0.0566, 0.7266], ["O", 0.869, 0.7031, 0.7469], ["O", 0.3743, 0.1699, 0.6547], ["O", 0.7599, 0.7971, 0.3531], ["O", 0.7542, 0.2443, 0.715], ["O", 0.3203, 0.8971, 0.4378], ["Sn", 0.7789, 0.2609, 0.4337], ["Sn", 0.6852, 0.917, 0.3897], ["Sn", 0.2677, 0.0198, 0.7687], ["O", 0.7332, 0.3748, 0.269], ["Nb", 0.8263, 0.4895, 0.3205], ["O", 0.9003, 0.4509, 0.4674], ["Sn", 0.4489, 0.5137, 0.5843], ["O", 0.7325, 0.0321, 0.3295], ["O", 0.1025, 0.0046, 0.4767], ["O", 0.6826, 0.5136, 0.4573], ["O", 0.2094, 0.5309, 0.3687], ["Sn", 0.5427, 0.3624, 0.4066], ["O", 0.3344, 0.7162, 0.6921], ["Nb", 0.8397, 0.5625, 0.4957], ["O", 0.6138, 0.8404, 0.5992], ["Sn", 0.8142, 0.642, 0.617], ["O", 0.292, 0.3806, 0.6324], ["O", 0.4401, 0.2408, 0.3431], ["O", 0.3768, 0.0754, 0.5182], ["O", 0.6815, 0.361, 0.906], ["Nb", 0.9529, 0.2065, 0.5477], ["O", 0.0797, 0.9945, 0.7864], ["O", 0.4807, 0.4164, 0.8581], ["O", 0.0225, 0.8029, 0.6054], ["O", 0.8553, 0.1439, 0.6213], ["O", 0.3337, 0.899, 0.6125], ["O", 0.5308, 0.6481, 0.5225], ["Sn", 0.0477, 0.4268, 0.8221], ["O", 0.1238, 0.2415, 0.52], ["Sn", 0.2978, 0.3314, 0.821], ["O", 0.7469, 0.8802, 0.4577], ["O", 0.4584, 0.4894, 0.4054], ["O", 0.8766, 0.5251, 0.6671], ["O", 0.6249, 0.3972, 0.7135], ["O", 0.017, 0.0142, 0.2937], ["O", 0.4751, 0.6297, 0.305], ["Nb", 0.2814, 0.1914, 0.508], ["Nb", 0.4794, 0.0216, 0.4757], ["Nb", 0.169, 0.2837, 0.6833], ["O", 0.0397, 0.3444, 0.6879], ["O", 0.763, 0.1121, 0.2186], ["Sn", 0.8464, 0.0443, 0.2698], ["O", 0.3286, 0.8842, 0.8012], ["O", 0.9836, 0.4739, 0.3245], ["O", 0.6329, 0.0522, 0.4229], ["O", 0.9732, 0.7183, 0.3914], ["Sn", 0.2288, 0.1483, 0.3211], ["O", 0.1563, 0.901, 0.706], ["O", 0.9864, 0.3739, 0.581], ["O", 0.3294, 0.2734, 0.2612], ["Sn", 0.4426, 0.8711, 0.7393], ["Sn", 0.7684, 0.1244, 0.7694], ["Nb", 0.5544, 0.2293, 0.6808], ["O", 0.3498, 0.2335, 0.4437], ["O", 0.987, 0.5136, 0.7669], ["O", 0.8072, 0.5056, 0.5633], ["O", 0.7281, 0.4438, 0.8048], ["O", 0.545, 0.9199, 0.5148], ["O", 0.8726, 0.9909, 0.5536], ["Sn", 0.6687, 0.673, 0.2832], ["O", 0.2466, 0.4851, 0.8228], ["O", 0.8287, 0.1876, 0.4989], ["H", 0.3549, 0.0469, 0.2584], ["H", 0.5855, 0.1643, 0.2374], ["H", 0.6997, 0.0316, 0.198], ["H", 0.1985, 0.9808, 0.2414], ["H", 0.4836, 0.7613, 0.8838], ["H", 0.8934, 0.4413, 0.8895], ["H", 0.0891, 0.1171, 0.8504], ["H", 0.445, 0.1067, 0.9231]]}, "definitions": "The barrier for holes is the channel's valence edge less the insulator's, and that for electrons is the insulator's conduction edge less the channel's. By our own rule, the glass's valence edge passes over one filled level for every 20 anions, which in oxides usually puts it 0.2 to 0.7 eV under the highest, and with nitrogen can put it further. Its conduction edge passes over up to as many empty levels that are spread over fewer than ten atoms.", "run_times": ["r²SCAN and HSE06 on the channel in our DFT code, 2 runs (3 to 12 atoms): 22 to 28 s each on 16 vCPUs (AMD EPYC, Intel Xeon).", "melt, quench and vibrations of the glass with PET-MAD, 6 runs (112 atoms): 1,135 to 2,497 s each on 4 vCPUs (AMD EPYC, Intel Xeon).", "r²SCAN relaxation of the glass in our DFT code, 6 runs (112 atoms): 429 to 969 s each on 16 vCPUs (AMD EPYC, Intel Xeon).", "levels of the glass in our DFT code, once with HSE06 and twice with dielectric-dependent PBE0, 6 runs (112 atoms): 413 to 642 s each on 16 vCPUs (AMD EPYC).", "melt and quench of the film with PET-MAD, 16 runs (124 atoms): 778 to 4,489 s each on 4 vCPUs (AMD EPYC, Intel Xeon).", "relaxation of the sheet on the film with PET-MAD and D3, 16 runs (160 atoms): 489 to 1,109 s each on 4 vCPUs (AMD EPYC).", "r²SCAN+rVV10 relaxation of the stack in our DFT code, 16 runs (160 atoms): 60 to 154 s each on 16 vCPUs (AMD EPYC, Intel Xeon)."]}